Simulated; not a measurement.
{"formula": "SrPtSn2Ge", "space_group": "I4mm", "property": "Mössbauer parameters", "of": {"nucleus": "119Sn"}, "method": {"name": "r²SCAN", "program": "dft", "known_error": "In our tests its isomer shifts missed 27 measured ones by 0.12 mm/s on average, and its splittings were typically a quarter off, and too large for tin(II)."}, "notes": ["The parameters are for atoms at rest. Velocities are for the γ ray of 23.87 keV. The splitting has the sign of eQVzz, for the excited level's tabulated quadrupole moment Q of −132 mb (Stone, IAEA, INDC(NDS)-0833, 2021).", "The isomer shift is against CaSnO₃ or SnO₂, from the density at the nucleus by a straight line that is fitted to the measured shifts of 27 sites. How well it ranks similar crystals hasn't been tested.", "Spin–orbit coupling is left out, which can move the gradients at and beside Pt and Sn. In our tests it moved some heavy elements' by next to nothing, and Bi's in Bi₂Se₃ by over half."], "values": {"sites": {"Sn": {"isomer_shift_mm_per_s": 2.14, "quadrupole_splitting_mm_per_s": -1.62, "Vzz_1e21_V_per_m2": 19.4, "asymmetry": 0.2, "Vzz_axis": "at right angles to c"}}}, "structure": {"cell": {"a": 4.724, "c": 10.843}, "sites": [["Sr", "2a", 0, 0, 0], ["Pt", "2a", 0, 0, 0.3606], ["Sn", "4b", 0, 0.5, 0.243], ["Ge", "2a", 0, 0, 0.5843]], "relaxed_in": "r²SCAN", "starting_structure": "a calculated one from the Open Quantum Materials Database"}, "ground_state": {"method": "r²SCAN", "program": "dft", "energy_above_hull_meV_per_atom": 0, "magnetic_order": "none"}, "notes_on_the_results": {"notes": ["By Löwdin's projections, Sn's valence shell holds 1.43 s and 2.57 p electrons, of which the p orbital along the axis of Vzz holds 0.70 electrons, and the two across it 0.93 each on average. These counts move charge from anions to cations, so they compare only between sites with like neighbours, and to about 0.03 electron. In our tests such counts followed large changes of a gradient, but not always those of about 10%. In a few test crystals an s electron was worth about +3.6 mm/s of shift, and a p electron −0.4."]}, "run_times": {"this_property": ["r²SCAN single point with electric field gradients, 2 runs (5 atoms): 27 s (1,600 k-points) and 48 s (3,456 k-points) on 4 vCPUs (AMD EPYC).", "r²SCAN single point (5 atoms, 864 k-points): 23 s on 4 vCPUs (AMD EPYC).", "Together these used 6.5 vCPU-minutes."]}}